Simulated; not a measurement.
{"formula": "Ca5Co3Si4O16", "space_group": "P-1", "property": "effective masses", "method": {"name": "r²SCAN+U without spin–orbit coupling or phonons, as the bare bands' conductivity masses, averaged over each edge's carriers at 300 K", "program": "The DFT code and BoltzTraP2 26.3.1"}, "notes": ["A carrier's mass is the harmonic mean over directions.", "The distance to the next band is the least at one k-point, among the states within 0.1 eV of the edge.", "A density-of-states mass is that of one band with both spins which would hold as many carriers.", "The moments are held in their order, which a real crystal may have lost at 300 K. Another order, even of nearly the same energy, can halve or double a heavy mass.", "Values are capped at 50 mₑ. A heavier mass is only rough, and the interpolation's noise can make it far too light.", "These masses can depend strongly on the U, and with the same U two codes differed by a quarter in one of our tests. Real carriers in such a crystal may hop as small polarons, which are left out.", "The remaining notes are on the crystal's structure and ground state.", "In our tests on oxides, the gap in r²SCAN with a U missed measured ones by 0.5 eV on average, and was about as often too wide as too narrow.", "r²SCAN+U can choose the wrong magnetic order, or give one to a crystal that really has none."], "caution": "Some of these results are doubtful; see the notes after them.", "structure": {"cell": {"a": 4.889, "b": 6.479, "c": 11.151, "alpha": 88.94, "beta": 89.1, "gamma": 89.34}, "sites": [["Ca", "1a", 0, 0, 0], ["Ca", "2i", 0.0204, 0.743, 0.7189], ["Ca", "2i", 0.4822, 0.7529, 0.2269], ["Co", "1c", 0, 0.5, 0], ["Co", "1f", 0.5, 0, 0.5], ["Co", "1h", 0.5, 0.5, 0.5], ["Si", "2i", 0.087, 0.2484, 0.5808], ["Si", "2i", 0.4199, 0.2684, 0.09], ["O", "2i", 0.2185, 0.4482, 0.6464], ["O", "2i", 0.2173, 0.0451, 0.6493], ["O", "2i", 0.246, 0.7499, 0.4241], ["O", "2i", 0.2473, 0.2499, 0.449], ["O", "2i", 0.2484, 0.73, 0.9116], ["O", "2i", 0.2701, 0.4659, 0.1544], ["O", "2i", 0.2863, 0.2682, 0.9548], ["O", "2i", 0.2977, 0.0618, 0.1583]], "relaxed_in": "r²SCAN+U (U = 2.3 eV on Co)", "starting_structure": "a calculated one from the Materials Project"}, "values": {"electron_mass_mₑ": 21, "electron_masses_by_direction_mₑ": {"along b": 8.3, "at 2° from the normal to the bc plane": 48, "normal to the ab plane": "over 50"}, "electron_density_of_states_mass_mₑ": 7.1, "effective_density_of_conduction_states_at_300_K_per_cm3": 4.7e+20, "conduction_bottom_at": "Γ", "distance_to_the_next_conduction_band_of_its_spin_eV": 0.02, "distance_to_the_conduction_bottom_of_the_other_spin_eV": 0.44, "hole_mass_mₑ": 3.6, "hole_masses_by_direction_mₑ": {"along b": 1.6, "along a": 5.0, "along c": "over 50"}, "hole_density_of_states_mass_mₑ": 2.8, "effective_density_of_valence_states_at_300_K_per_cm3": 1.2e+20, "valence_top_at": "Γ", "distance_to_the_next_valence_band_of_its_spin_eV": 0.12, "distance_to_the_valence_top_of_the_other_spin_eV": 0.07}, "ground_state": {"method": "r²SCAN+U", "program": "dft", "energy_above_hull_meV_per_atom": 0, "magnetic_order": "ferromagnetic", "kind_of_order_is_decided_in_this_method": false}, "notes_on_the_results": {"notes": ["Electrons, whose edge lies at Γ: 8.35 mₑ along b, 47.5 at 2° from the normal to the bc plane and 3200 normal to the ab plane, with a harmonic mean of 21.3. Their density-of-states mass, that of one band with both spins which would hold as many carriers as all their valleys do, is 7.09 mₑ. At the edge's own wavevector, the next band of its spin lies 0.12 eV higher. Among the states within 0.1 eV of the edge, that vertical distance falls to about 0.02 eV. The other spin's edge lies about 0.44 eV higher.", "Holes, whose edge lies at Γ: 1.57 mₑ along b, 5.05 along a and 170 along c, with a harmonic mean of 3.57. Their density-of-states mass, that of one band with both spins which would hold as many carriers as all their valleys do, is 2.79 mₑ. At the edge's own wavevector, the next band of its spin lies 0.25 eV lower. Among the states within 0.1 eV of the edge, that vertical distance falls to about 0.12 eV. The other spin's edge lies about 0.07 eV lower.", "The remaining notes are on the crystal's structure and ground state.", "The magnetic order is undecided, since the lowest states are too close to rank with confidence.", "The gap depends on the order: in r²SCAN+U and on the same k-points, another state, with opposed spins and no net moment, has a gap that is 0.10 eV wider."], "on_the_method": {"known_error": "We have no test on magnets or on bands as narrow as its electrons' and holes', whose masses depend strongly on the functional and the U, and whose real carriers often hop as small polarons."}}, "run_times": {"this_property": ["r²SCAN+U single point with band energies, 5 runs (28 atoms, 120 k-points, spin-polarised): from 60 s (bands at 76 k-points) to 99 s (bands at 320 k-points) on 16 vCPUs (AMD EPYC), summing to 6.9 min.", "BoltzTraP2, band interpolation and Boltzmann transport (28 atoms, 11 bands, 602 irreducible k-points): 11 s on 4 vCPUs (AMD EPYC).", "Together these used 1.9 vCPU-hours."]}}